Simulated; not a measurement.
{"formula": "HfCrSb4", "space_group": "Cm", "property": "orbital make-up of the electronic states", "method": {"name": "r²SCAN, with Löwdin's projections of the states", "program": "our DFT code", "known_error": "In our tests on 61 crystals, our DFT code and VASP agreed within 0.05 eV on a centre and 1 point on a share nine times in ten, but another choice of orbitals often changes a share by 10 to 60% of itself, and typically moves a centre by 0.1 eV, or by 0.3 for an early metal's d and 0.7 for a metal's p."}, "notes": ["Our DFT code projects the states on free atoms' orbitals, made orthogonal by Löwdin's method, and our own script averages over energy, so counts and shares are approximate.", "A shell's centre is the mean energy of the middle 80% of its filled states, over all its element's atoms, and its marks are the means around their 10% and 90% points. Its count includes its share of the bonds, so a formally empty shell has one too.", "Energies are from the Fermi level, and states are counted down to −17 eV. A shell may have gaps between its marks, so its centre is a mean and needn't be a level. Weight in a distant band can pull a mark far out, and the centre too.", "Densities of states are of both spins, and are converged to about 5%, except beside narrow peaks and in dips. Those at the Fermi level are averaged over about 0.1 eV, so beside a steep edge they take in its tail.", "The rest of the states lies in shells that aren't named, such as most elements' outer s, or in no orbital, as between the atoms. Most metals' empty p shells aren't projected on, so their neighbours' counts and shares take in part of that weight.", "These states are calculated without spin–orbit coupling, which would split Hf 5d and Sb 5p.", "The remaining notes are on the crystal's structure and ground state.", "r²SCAN puts the magnetic metals Cr, Fe and Co too low in energy beside many of their compounds, so one that has been made can seem unstable, most of all where that element is among its competing phases.", "r²SCAN can give a metal moments that are too large, or that the real one lacks, and can choose the wrong order."], "values": {"filled_shells": {"Hf 5d": {"electrons_per_atom": 3.3, "centre_eV": -2.44, "lower_mark_eV": -7.8, "upper_mark_eV": -0.5}, "Cr 3d": {"electrons_per_atom": 5.0, "centre_eV": -2.08, "lower_mark_eV": -4.0, "upper_mark_eV": -0.8}, "Sb 5s": {"electrons_per_atom": 1.7, "centre_eV": -9.32, "lower_mark_eV": -11.5, "upper_mark_eV": -4.5}, "Sb 5p": {"electrons_per_atom": 3.4, "centre_eV": -3.04, "lower_mark_eV": -6.7, "upper_mark_eV": -0.8}}, "states_at_the_fermi_level_per_eV_per_atom": 0.48, "mean_states_per_eV_per_atom_in_ranges_from_the_fermi_level": {"−1.5 to 0 eV": 0.65, "−0.3 to 0 eV": 0.45, "0 to 0.3 eV": 0.49, "0 to 1.5 eV": 0.51}, "shares_at_the_fermi_level_percent": {"Sb 5p": 50, "Hf 5d": 22, "Cr 3d": 20, "Sb 5s": 4, "the rest": 4}, "states_at_the_fermi_level_per_eV_per_atom_of_its_element": {"Hf 5d": 0.63, "Cr 3d": 0.58, "Sb 5s": 0.027, "Sb 5p": 0.36}}, "structure": {"cell": {"a": 10.182, "b": 3.858, "c": 8.365, "beta": 118.47}, "sites": [["Hf", "2a", 0, 0, 0], ["Cr", "2a", 0.2984, 0, 0.3794], ["Sb", "2a", 0.2927, 0, 0.7256], ["Sb", "2a", 0.557, 0, 0.2951], ["Sb", "2a", 0.7438, 0, 0.0741], ["Sb", "2a", 0.9758, 0, 0.6288]], "relaxed_in": "r²SCAN", "starting_structure": "a guess, made by putting other elements into another crystal's structure, and relaxing or resizing it with learned potentials"}, "ground_state": {"method": "r²SCAN", "program": "our DFT code", "energy_above_hull_meV_per_atom": 125, "magnetic_order": "antiferromagnetic"}, "notes_on_the_results": {"notes": ["Within 1.5 eV of the Fermi level the density of states, per eV and atom and averaged over about 0.1 eV, is highest (0.99) at −1.40 eV. Within 1.5 eV of the Fermi level it is lowest (0.40) at +1.15 eV."]}, "run_times": {"this_property": ["Our DFT code, r²SCAN single point with density of states (12 atoms, 400 k-points, 2,268-point k-mesh for the density of states, spin-polarised): 6.8 min on 16 vCPUs (AMD EPYC)."]}}